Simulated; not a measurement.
{"formula": "MgTa2Rh3Sb3", "space_group": "Cc", "property": "Mössbauer parameters", "of": {"nucleus": "121Sb"}, "method": {"name": "r²SCAN", "program": "dft", "known_error": "In our tests its isomer shifts missed 16 measured ones by 0.5 mm/s on average, and its quadrupole couplings missed 83 measured ones of various elements, three of them Sb's, by 10% in the median."}, "notes": ["The parameters are for atoms at rest. Velocities are for the γ ray of 37.13 keV. The coupling is eQVzz, for the ground level's tabulated quadrupole moment Q of −543 mb (Stone, IAEA, INDC(NDS)-0833, 2021). A site's number counts its element's sites in the structure's order.", "The isomer shift is against InSb, from the density at the nucleus by a straight line that is fitted to the measured shifts of 16 sites. In our tests that line put InSb itself at +0.47 mm/s, and not at zero. How well it ranks similar crystals hasn't been tested.", "Spin–orbit coupling is left out, which can move the gradients at and beside Ta and Sb. In our tests it moved some heavy elements' by next to nothing, and Bi's in Bi₂Se₃ by over half.", "Where the asymmetry is near 1, the signs and Vzz's axis say little."], "caution": "The crystal's structure or ground state is in some doubt; see the notes after the results.", "structure": {"cell": {"a": 7.571, "b": 13.094, "c": 7.573, "beta": 109.58}, "sites": [["Mg", "4a", 0, 0.0849, 0], ["Ta", "4a", 0.0025, 0.2511, 0.5051], ["Ta", "4a", 0.0049, 0.4169, 0.0051], ["Rh", "4a", 0.3646, 0.4068, 0.1146], ["Rh", "4a", 0.3725, 0.2406, 0.6366], ["Rh", "4a", 0.3957, 0.0835, 0.1365], ["Sb", "4a", 0.2441, 0.0784, 0.7566], ["Sb", "4a", 0.2508, 0.247, 0.2576], ["Sb", "4a", 0.2631, 0.419, 0.7482]], "relaxed_in": "r²SCAN", "starting_structure": "a calculated one from the Open Quantum Materials Database"}, "values": {"sites": {"Sb1": {"isomer_shift_mm_per_s": 2.57, "quadrupole_coupling_mm_per_s": 2.3, "Vzz_1e21_V_per_m2": -5.25, "asymmetry": 0.31, "Vzz_axis": "towards a neighbouring Rh"}, "Sb2": {"isomer_shift_mm_per_s": 2.69, "quadrupole_coupling_mm_per_s": -1.35, "Vzz_1e21_V_per_m2": 3.09, "asymmetry": 0.55, "Vzz_axis": "at 70° to its shortest bond (to Rh)"}, "Sb3": {"isomer_shift_mm_per_s": 2.66, "quadrupole_coupling_mm_per_s": 2.34, "Vzz_1e21_V_per_m2": -5.33, "asymmetry": 0.91, "Vzz_axis": "at 45° to its shortest bond (to Rh)"}}, "mean_isomer_shift_mm_per_s": 2.64}, "ground_state": {"method": "r²SCAN", "program": "dft", "energy_above_hull_meV_per_atom": 0, "magnetic_order": "none"}, "notes_on_the_results": {"notes": ["By Löwdin's projections, Sb1's valence shell holds 1.56 s and 3.78 p electrons, of which the p orbital along the axis of Vzz holds 1.29 electrons, and the two across it 1.25 each on average; Sb2's valence shell holds 1.54 s and 3.78 p electrons, of which the p orbital along the axis of Vzz holds 1.30 electrons, and the two across it 1.24 each on average; Sb3's valence shell holds 1.55 s and 3.76 p electrons, of which the p orbital along the axis of Vzz holds 1.27 electrons, and the two across it 1.24 each on average. These counts move charge from anions to cations, so they compare only between sites with like neighbours, and to about 0.03 electron. In our tests an imbalance of under 0.2 electron followed the gradient poorly. In a few test crystals an s electron was worth about −19 mm/s of shift, and a p electron +1.", "The remaining notes are on the crystal's structure and ground state.", "Without spin–orbit coupling, a narrow gap in r²SCAN of a compound of Sb, Te, Hg or Tl can be too wide as well as too narrow."]}, "run_times": {"this_property": ["r²SCAN single point with electric field gradients (18 atoms, 96 k-points): 20 s on 16 vCPUs (AMD EPYC).", "r²SCAN single point (18 atoms, 96 k-points): 27 s on 16 vCPUs (AMD EPYC).", "Together these used 13 vCPU-minutes."]}}